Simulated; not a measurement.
{"title": "Infrared bands before and after a step. Co-reactant's ligand exchange, on α-cristobalite SiO₂(101) with 4.9 single silanols per nm²: first HfCl₄ binds at O–H and loses Cl as HCl; and in this step glycol replaces the grafted group's Cl with OCH₂CH₂OH, releasing HCl", "sort": "co-reactant's ligand exchange", "process": "Steps of this sort occur in a co-reactant's half-cycle of atomic layer deposition. These molecules and this surface are one of many combinations that were calculated for comparison, and need not be a working process.", "equation": "O–HfCl₃* + glycol → O–HfCl₂(OCH₂CH₂OH)* + HCl", "notation": "A star marks what is bound to the surface. The atoms before a grafted atom count the surface's hydrogens that its ligands have taken, and it may be bonded to more.", "surface": "α-cristobalite SiO₂(101) with 4.9 single silanols per nm², carrying the product of O–H* + HfCl₄ → O–HfCl₃* + HCl. Its Hf atom is bonded to one O and one OH of the face's own", "molecules": ["HfCl₄, hafnium tetrachloride", "glycol, ethylene glycol", "HCl, hydrogen chloride"], "series": [{"series": "on α-cristobalite SiO₂(101) with 4.9 single silanols per nm²: first MCl₄ binds at O–H and loses Cl as HCl; and in this step glycol replaces the grafted group's Cl with OCH₂CH₂OH, releasing HCl", "what_changes": "the central atom M", "here": "Hf"}, {"series": "on α-cristobalite SiO₂(101) with 4.9 single silanols per nm²: first HfL₄ binds at O–H and loses L as HL; and in this step glycol replaces the grafted group's L with OCH₂CH₂OH, releasing HL", "what_changes": "the ligand L", "here": "Cl"}, {"series": "on α-cristobalite SiO₂(101) with 4.9 single silanols per nm²: first HfCl₄ binds at O–H and loses Cl as HCl; and in this step HY replaces the grafted group's Cl with Y, releasing HCl", "what_changes": "the molecule HY", "here": "glycol"}], "method": {"structures": "The slab was cut from the bulk crystal, with two sheets of tetrahedra. Its lowest layers are held at the bulk's places, and their cut bonds are capped with H. Its top was annealed with the learned potential PET-MAD-S 1.6, and r²SCAN+rVV10 then chose among several forms. The cell has r²SCAN+rVV10's own lattice constants. A learned potential (or in a few steps a rule) proposed the step's product, and r²SCAN+rVV10 in our DFT code relaxed it and the surface before the step. Lower forms may exist. The periodic cell is 12.86 by 12.86 Å at 99°, with about 10 Å of vacuum along z. For this record each method relaxed all but the 40 held atoms again, in that same cell, by our quasi-Newton optimiser on VASP's forces, to 0.015 eV/Å unless a doubt says otherwise.", "dft": "Plane-wave PAW DFT in VASP 6.6.1, with a cutoff of 520 eV, the Γ point alone, Gaussian smearing of 0.01 eV, a dipole correction, and no spin unless a note says so. A value is r²SCAN+rVV10's unless it names another method.", "vibrations": "Each method's force constants are from central differences of its forces, at ±0.03 Å, or ±0.015 Å for an H on C, N, O, F or another H. Only the atoms whose positions are listed move: the added and the reacting groups, some other groups whose bond to H the step stretches, shortens or turns, and some of the atoms that hold them. The others are held in place, and atoms that a translation of the slab relates share their constants.", "bands": "A band gathers nearby modes with one assignment, and gives their summed intensity and their mean wavenumber, weighted by the intensities of r²SCAN+rVV10's modes. Another method's modes, and those with every moving H replaced by D, are matched by overlap, and left out where that is poor. Modes under 300 cm⁻¹ aren't given, nor the slab's own, nor most that are dark because like groups move out of phase. A band's coupling is the kinetic energy that the held neighbours would have as free masses, as a share of its own. It's stated from 4%, where the band is less sure, and the band is left out from 8%, or from 30% for a ligand's own motion. Some that are given still lie among the slab's own phonons, and would mix with them.", "assignments": "Our code makes the assignments, by each bond's share of the potential energy and the bends' kinetic energies. Shares are rough for bends, and for bonds in a ring or a bridge, so a name with a share under half is unsure too. “On” lists a group's bonded neighbours, and a dash says nothing of a bond's order. Symmetric and antisymmetric compare a bridge's bonds to like atoms, and otherwise the like bonds of the atom that is named first. A skeletal bend changes the directions of the named atom's bonds to heavy atoms. Its share is scaled down above 1100 cm⁻¹, where such motion is mostly recoil. A group is called hydrogen-bonded if its H points towards a C, N, O or F within 2.2 Å, and weakly so within 2.6 Å. Those limits are 2.3 and 2.9 Å for a heavier chalcogen or halogen, and 1.8 and 2.05 Å for a hydride. A force constant is the Cartesian one between the bond's two atoms, along the bond, and not a valence one.", "intensities": "An intensity is the usual double-harmonic one, per mole of cells, for only the named directions of the field. The normal one is from the slope of the whole cell's dipole, so it includes the slab's screening, and is that for a field in the vacuum. That slope is found from the forces in fields of ±0.1 V/Å in PBEsol, and otherwise from the displacements. The in-plane one sums both directions, from PBEsol's Born charges by perturbation theory, with no dipole correction. These are rough on so few k-points, and what their sum misses zero by is taken off the slab's own heavy atoms. ", "anharmonicity": "“With anharmonicity” is an estimate for stretches of H, which takes each bond as a Morse oscillator whose exponent is from DFT's forces at ±0.06 Å, with one exponent for all of a carbon's H. It's rough for hydrogen-bonded groups."}, "known_errors": ["Against 27 measured bands of groups on oxides and nitrides, mostly as powders or films, r²SCAN+rVV10's wavenumbers (with anharmonicity for stretches of H, and otherwise harmonic) are a median 1.5% off, or 27 cm⁻¹, with 11 too high. 25 are within 6%, and the worst is 9% off. Of 24 differences of 20 cm⁻¹ or more between like bands, 19 have the right sign, and their median error is 60%. 2 more measured bands couldn't be matched with a calculated one. 1 hadn't finished, and couldn't turn the verdict. That missed our marks, which were a median of 2.5%, nine in ten within 6%, four signs in five, and differences to 50%.", "Intensities weren't checked on surfaces. In 21 measured bands of 8 small gases, r²SCAN+rVV10's are a median 18% off, and lie between 0.7 and 1.6 times the measured ones, which are themselves unsure by 10 to 20%.", "The former's intensities of over 10 km/mol changed by a median of under 1% (at most 87%).", "The former's intensities of over 10 km/mol changed by a median 3% (at most 25%).", "Wavenumbers are unscaled, and are for this one structure at rest, with its periodic images moving in phase. Overtones, Fermi resonances, line widths, temperature, other conformers and sites, and coupling to groups that are held are all left out."], "before_the_step": {"moving_atoms": "HfSi₆H₅O₆Cl₃", "modes_given": "18 of 63", "bands": [{"assignment": "O–H stretch of weakly hydrogen-bonded OH on Si", "at": "O97 O106", "modes": 2, "harmonic_per_cm": {"r²SCAN+rVV10": 3781, "rev-vdW-DF2": 3644, "PBEsol": 3599}, "range_per_cm": [3776, 3783], "with_anharmonicity_per_cm": 3589, "harmonic_with_D_per_cm": 2754, "bond_Å": {"r²SCAN+rVV10": 0.963, "rev-vdW-DF2": 0.974, "PBEsol": 0.978}, "force_constant_eV_per_Å2": 49.1, "hydrogen_bond": "2.54 Å from H to Cl or O"}, {"assignment": "O–H stretch of weakly hydrogen-bonded OH on Si", "at": "O99", "modes": 1, "harmonic_per_cm": {"r²SCAN+rVV10": 3706, "rev-vdW-DF2": 3555, "PBEsol": 3496}, "with_anharmonicity_per_cm": 3509, "harmonic_with_D_per_cm": 2699, "bond_Å": {"r²SCAN+rVV10": 0.968, "rev-vdW-DF2": 0.98, "PBEsol": 0.984}, "force_constant_eV_per_Å2": 47.3, "hydrogen_bond": "2.35 Å from H to O"}, {"assignment": "O–H stretch of hydrogen-bonded OH on Si", "at": "O105", "modes": 1, "harmonic_per_cm": {"r²SCAN+rVV10": 3634, "rev-vdW-DF2": 3487, "PBEsol": 3441}, "with_anharmonicity_per_cm": 3417, "harmonic_with_D_per_cm": 2647, "bond_Å": {"r²SCAN+rVV10": 0.969, "rev-vdW-DF2": 0.981, "PBEsol": 0.985}, "force_constant_eV_per_Å2": 45.3, "hydrogen_bond": "2.26 Å from H to Cl"}, {"assignment": "O–H stretch of hydrogen-bonded OH on Hf and Si", "at": "O104", "modes": 1, "harmonic_per_cm": {"r²SCAN+rVV10": 3537, "rev-vdW-DF2": 3392, "PBEsol": 3267}, "with_anharmonicity_per_cm": 3326, "harmonic_with_D_per_cm": 2576, "bond_Å": {"r²SCAN+rVV10": 0.978, "rev-vdW-DF2": 0.99, "PBEsol": 0.998}, "force_constant_eV_per_Å2": 42.9, "hydrogen_bond": "2.15 Å from H to O"}, {"assignment": "bend of OH on Hf and Si", "at": "O104", "modes": 1, "harmonic_per_cm": {"r²SCAN+rVV10": 1136, "rev-vdW-DF2": 1124, "PBEsol": 1152}, "harmonic_with_D_per_cm": 870}, {"assignment": "Si–O stretch of O on Hf and Si", "at": "O98", "share_percent": 52, "mixed_with": "Hf–O stretch of O on Hf and Si (26%)", "modes": 1, "harmonic_per_cm": {"r²SCAN+rVV10": 1031, "rev-vdW-DF2": 999, "PBEsol": 1010}, "harmonic_with_D_per_cm": 1033, "bond_Å": {"r²SCAN+rVV10": 1.62, "rev-vdW-DF2": 1.631, "PBEsol": 1.629}, "force_constant_eV_per_Å2": 23.5}, {"assignment": "Si–O stretch of OH on Si", "at": "O105 O106", "share_percent": 69, "mixed_with": "motion of the slab's own bonds (20%)", "modes": 2, "harmonic_per_cm": {"r²SCAN+rVV10": 983, "rev-vdW-DF2": 959, "PBEsol": 966}, "range_per_cm": [967, 990], "by_field_per_cm": {"normal": 974, "in_plane": 985}, "harmonic_with_D_per_cm": 960, "bond_Å": {"r²SCAN+rVV10": 1.616, "rev-vdW-DF2": 1.629, "PBEsol": 1.624}, "force_constant_eV_per_Å2": 28.6}, {"assignment": "bend of OH on Si", "at": "O99", "share_percent": 47, "mixed_with": "Si–O stretch of OH on Si (33%); motion of the slab's own bonds (20%)", "modes": 1, "harmonic_per_cm": {"r²SCAN+rVV10": 972, "rev-vdW-DF2": 958, "PBEsol": 982}}, {"assignment": "Si–O stretch of OH on Si", "at": "O97 O99 O105", "share_percent": 52, "mixed_with": "bend of OH on Si (28%); motion of the slab's own bonds (18%)", "modes": 3, "harmonic_per_cm": {"r²SCAN+rVV10": 916, "rev-vdW-DF2": 894, "PBEsol": 905}, "range_per_cm": [909, 930], "by_field_per_cm": {"normal": 920, "in_plane": 914}, "bond_Å": {"r²SCAN+rVV10": 1.629, "rev-vdW-DF2": 1.643, "PBEsol": 1.639}, "force_constant_eV_per_Å2": 26.2}, {"assignment": "bend of OH on Si", "at": "O97 O106", "share_percent": 63, "mixed_with": "Si–O stretch of OH on Si (18%); motion of the slab's own bonds (17%)", "coupling_percent": 6, "modes": 2, "harmonic_per_cm": {"r²SCAN+rVV10": 860, "rev-vdW-DF2": 843, "PBEsol": 842}, "range_per_cm": [858, 870], "by_field_per_cm": {"normal": 869, "in_plane": 859}}, {"assignment": "Si–O stretch of OH on Hf and Si", "at": "O104", "coupling_percent": 5, "modes": 1, "harmonic_per_cm": {"r²SCAN+rVV10": 829, "rev-vdW-DF2": 799, "PBEsol": 807}, "harmonic_with_D_per_cm": 809, "bond_Å": {"r²SCAN+rVV10": 1.675, "rev-vdW-DF2": 1.688, "PBEsol": 1.685}, "force_constant_eV_per_Å2": 18.7}, {"assignment": "torsion of OH on Si", "at": "O99 O105", "coupling_percent": 7, "modes": 2, "harmonic_per_cm": {"r²SCAN+rVV10": 497, "rev-vdW-DF2": 501, "PBEsol": 544}, "range_per_cm": [482, 509], "by_field_per_cm": {"normal": 487, "in_plane": 498}, "harmonic_with_D_per_cm": 361}], "strongest_left_out_for_their_coupling": ["antisymmetric Hf–Cl stretch of Cl on Hf", "Hf–Cl stretch of Cl on Hf", "bend of OH on Hf and Si", "skeletal bend at Hf on three Cl and two O"]}, "after_the_step": {"moving_atoms": "HfSi₆C₂H₁₀O₈Cl₂", "modes_given": "38 of 87", "bands": [{"assignment": "O–H stretch of OH on Si", "at": "O106", "modes": 1, "harmonic_per_cm": {"r²SCAN+rVV10": 3809, "rev-vdW-DF2": 3671, "PBEsol": 3627}, "with_anharmonicity_per_cm": 3623, "harmonic_with_D_per_cm": 2773, "bond_Å": {"r²SCAN+rVV10": 0.962, "rev-vdW-DF2": 0.973, "PBEsol": 0.977}, "force_constant_eV_per_Å2": 49.6}, {"assignment": "O–H stretch of OH on C and Hf", "at": "O119", "modes": 1, "harmonic_per_cm": {"r²SCAN+rVV10": 3769, "rev-vdW-DF2": 3646, "PBEsol": 3658}, "with_anharmonicity_per_cm": 3581, "harmonic_with_D_per_cm": 2745, "bond_Å": {"r²SCAN+rVV10": 0.964, "rev-vdW-DF2": 0.974, "PBEsol": 0.975}, "force_constant_eV_per_Å2": 48.6}, {"assignment": "O–H stretch of weakly hydrogen-bonded OH on Si", "at": "O99", "modes": 1, "harmonic_per_cm": {"r²SCAN+rVV10": 3746, "rev-vdW-DF2": 3607, "PBEsol": 3602}, "with_anharmonicity_per_cm": 3553, "harmonic_with_D_per_cm": 2728, "bond_Å": {"r²SCAN+rVV10": 0.966, "rev-vdW-DF2": 0.977, "PBEsol": 0.979}, "force_constant_eV_per_Å2": 48.2, "hydrogen_bond": "2.48 Å from H to O"}, {"assignment": "O–H stretch of weakly hydrogen-bonded OH on Hf and Si", "at": "O104", "share_percent": 77, "mixed_with": "O–H stretch of hydrogen-bonded OH on Si (23%)", "modes": 1, "harmonic_per_cm": {"r²SCAN+rVV10": 3667, "rev-vdW-DF2": 3545, "PBEsol": 3583}, "with_anharmonicity_per_cm": 3469, "harmonic_with_D_per_cm": 2669, "bond_Å": {"r²SCAN+rVV10": 0.971, "rev-vdW-DF2": 0.981, "PBEsol": 0.98}, "force_constant_eV_per_Å2": 45.7, "hydrogen_bond": "2.60 Å from H to O"}, {"assignment": "O–H stretch of hydrogen-bonded OH on Si", "at": "O97", "share_percent": 77, "mixed_with": "O–H stretch of weakly hydrogen-bonded OH on Hf and Si (23%)", "modes": 1, "harmonic_per_cm": {"r²SCAN+rVV10": 3657, "rev-vdW-DF2": 3511, "PBEsol": 3423}, "with_anharmonicity_per_cm": 3449, "harmonic_with_D_per_cm": 2665, "bond_Å": {"r²SCAN+rVV10": 0.968, "rev-vdW-DF2": 0.98, "PBEsol": 0.985}, "force_constant_eV_per_Å2": 46.1, "hydrogen_bond": "2.26 Å from H to Cl"}, {"assignment": "O–H stretch of hydrogen-bonded OH on Si", "at": "O105", "modes": 1, "harmonic_per_cm": {"r²SCAN+rVV10": 3261, "rev-vdW-DF2": 3126, "PBEsol": 2982}, "with_anharmonicity_per_cm": 2980, "harmonic_with_D_per_cm": 2379, "bond_Å": {"r²SCAN+rVV10": 0.988, "rev-vdW-DF2": 1.001, "PBEsol": 1.01}, "force_constant_eV_per_Å2": 37.0, "hydrogen_bond": "1.66 Å from H to O"}, {"assignment": "antisymmetric C–H stretch of CH₂ on C and O", "at": "C118", "modes": 1, "harmonic_per_cm": {"r²SCAN+rVV10": 3098, "rev-vdW-DF2": 3011, "PBEsol": 3020}, "with_anharmonicity_per_cm": 2967, "harmonic_with_D_per_cm": 2304, "normal_intensity_km_per_mol": {"r²SCAN+rVV10": 0.1, "rev-vdW-DF2": 0.1, "PBEsol": 0.4}, "in_plane_intensity_km_per_mol": {"PBEsol": 13}, "bond_Å": {"r²SCAN+rVV10": 1.094, "rev-vdW-DF2": 1.102, "PBEsol": 1.105}, "force_constant_eV_per_Å2": 29.9}, {"assignment": "antisymmetric C–H stretch of CH₂ on C and O", "at": "C117", "modes": 1, "harmonic_per_cm": {"r²SCAN+rVV10": 3053, "rev-vdW-DF2": 2968, "PBEsol": 2991}, "with_anharmonicity_per_cm": 2922, "harmonic_with_D_per_cm": 2265, "normal_intensity_km_per_mol": {"r²SCAN+rVV10": 7.3, "rev-vdW-DF2": 7.8, "PBEsol": 81}, "in_plane_intensity_km_per_mol": {"PBEsol": 780}, "bond_Å": {"r²SCAN+rVV10": 1.096, "rev-vdW-DF2": 1.105, "PBEsol": 1.106}, "force_constant_eV_per_Å2": 29.2}, {"assignment": "symmetric C–H stretch of CH₂ on C and O", "at": "C118", "modes": 1, "harmonic_per_cm": {"r²SCAN+rVV10": 3029, "rev-vdW-DF2": 2948, "PBEsol": 2954}, "with_anharmonicity_per_cm": 2898, "harmonic_with_D_per_cm": 2202, "normal_intensity_km_per_mol": {"r²SCAN+rVV10": 9.5, "rev-vdW-DF2": 7.8, "PBEsol": 5.9}, "in_plane_intensity_km_per_mol": {"PBEsol": 12}, "bond_Å": {"r²SCAN+rVV10": 1.094, "rev-vdW-DF2": 1.102, "PBEsol": 1.105}, "force_constant_eV_per_Å2": 29.9}, {"assignment": "symmetric C–H stretch of CH₂ on C and O", "at": "C117", "modes": 1, "harmonic_per_cm": {"r²SCAN+rVV10": 2994, "rev-vdW-DF2": 2915, "PBEsol": 2932}, "with_anharmonicity_per_cm": 2863, "harmonic_with_D_per_cm": 2178, "normal_intensity_km_per_mol": {"r²SCAN+rVV10": 0.0, "rev-vdW-DF2": 0.0, "PBEsol": 15}, "in_plane_intensity_km_per_mol": {"PBEsol": 90}, "bond_Å": {"r²SCAN+rVV10": 1.098, "rev-vdW-DF2": 1.107, "PBEsol": 1.108}, "force_constant_eV_per_Å2": 28.6}, {"assignment": "scissor of CH₂ on C and O", "at": "C117 C118", "modes": 2, "harmonic_per_cm": {"r²SCAN+rVV10": 1487, "rev-vdW-DF2": 1443, "PBEsol": 1421}, "normal_intensity_km_per_mol": {"r²SCAN+rVV10": 6.9, "rev-vdW-DF2": 6.5, "PBEsol": 9.0}, "in_plane_intensity_km_per_mol": {"PBEsol": 4.6}}, {"assignment": "wag of CH₂ on C and O", "at": "C118", "share_percent": 76, "modes": 1, "harmonic_per_cm": {"r²SCAN+rVV10": 1418, "rev-vdW-DF2": 1375, "PBEsol": 1365}, "harmonic_with_D_per_cm": 1223, "normal_intensity_km_per_mol": {"r²SCAN+rVV10": 1.0, "rev-vdW-DF2": 0.9, "PBEsol": 0.9}, "in_plane_intensity_km_per_mol": {"PBEsol": 1.3}}, {"assignment": "wag of CH₂ on C and O", "at": "C117 C118", "modes": 1, "harmonic_per_cm": {"r²SCAN+rVV10": 1376, "rev-vdW-DF2": 1337, "PBEsol": 1320}, "normal_intensity_km_per_mol": {"r²SCAN+rVV10": 1.1, "rev-vdW-DF2": 1.0, "PBEsol": 1.0}, "in_plane_intensity_km_per_mol": {"PBEsol": 3.8}}, {"assignment": "twist of CH₂ on C and O", "at": "C117 C118", "share_percent": 78, "modes": 1, "harmonic_per_cm": {"r²SCAN+rVV10": 1296, "rev-vdW-DF2": 1254, "PBEsol": 1247}, "normal_intensity_km_per_mol": {"r²SCAN+rVV10": 3.8, "rev-vdW-DF2": 3.8, "PBEsol": 4.4}, "in_plane_intensity_km_per_mol": {"PBEsol": 25}}, {"assignment": "twist of CH₂ on C and O", "at": "C117 C118", "modes": 1, "harmonic_per_cm": {"r²SCAN+rVV10": 1249, "rev-vdW-DF2": 1206, "PBEsol": 1199}, "normal_intensity_km_per_mol": {"r²SCAN+rVV10": 0.2, "rev-vdW-DF2": 0.1, "PBEsol": 0.2}, "in_plane_intensity_km_per_mol": {"PBEsol": 5.4}}, {"assignment": "bend of OH on C and Hf", "at": "O119", "share_percent": 45, "mixed_with": "wag of CH₂ on C and O (20%); twist of CH₂ on C and O (18%)", "modes": 1, "harmonic_per_cm": {"r²SCAN+rVV10": 1195, "rev-vdW-DF2": 1156, "PBEsol": 1146}}, {"assignment": "rock of CH₂ on C and O", "at": "C118", "share_percent": 76, "modes": 1, "harmonic_per_cm": {"r²SCAN+rVV10": 1121, "rev-vdW-DF2": 1088, "PBEsol": 1093}, "normal_intensity_km_per_mol": {"r²SCAN+rVV10": 1.3, "rev-vdW-DF2": 0.1, "PBEsol": 6.6}}, {"assignment": "O–C stretch of CH₂ on C and O", "at": "C117", "share_percent": 28, "mixed_with": "bend of OH on Si (28%)", "modes": 1, "harmonic_per_cm": {"r²SCAN+rVV10": 1092, "PBEsol": 1099}, "bond_Å": {"r²SCAN+rVV10": 1.415, "rev-vdW-DF2": 1.422, "PBEsol": 1.417}, "force_constant_eV_per_Å2": 19.8}, {"assignment": "bend of OH on Si", "at": "O105", "share_percent": 60, "modes": 1, "harmonic_per_cm": {"r²SCAN+rVV10": 1086}, "harmonic_with_D_per_cm": 819}, {"assignment": "bend of OH on Hf and Si", "at": "O104", "share_percent": 74, "modes": 1, "harmonic_per_cm": {"r²SCAN+rVV10": 1062, "rev-vdW-DF2": 1033}}, {"assignment": "Si–O stretch of O on Hf and Si", "at": "O98", "share_percent": 48, "mixed_with": "Hf–O stretch of O on Hf and Si (18%); motion of the slab's own bonds (15%)", "modes": 1, "harmonic_per_cm": {"r²SCAN+rVV10": 1029, "rev-vdW-DF2": 997}, "bond_Å": {"r²SCAN+rVV10": 1.613, "rev-vdW-DF2": 1.626, "PBEsol": 1.626}, "force_constant_eV_per_Å2": 24.8}, {"assignment": "O–C stretch of CH₂ on C and O", "at": "C118", "share_percent": 33, "mixed_with": "skeletal bend at CH₂ on C and O (29%); rock of CH₂ on C and O (17%)", "modes": 1, "harmonic_per_cm": {"r²SCAN+rVV10": 1024, "rev-vdW-DF2": 994, "PBEsol": 1017}, "normal_intensity_km_per_mol": {"r²SCAN+rVV10": 1.0, "rev-vdW-DF2": 6.1, "PBEsol": 140}, "bond_Å": {"r²SCAN+rVV10": 1.45, "rev-vdW-DF2": 1.457, "PBEsol": 1.446}, "force_constant_eV_per_Å2": 16.7}, {"assignment": "Si–O stretch of OH on Si", "at": "O97 O99 O105 O106", "share_percent": 76, "mixed_with": "motion of the slab's own bonds (17%)", "modes": 4, "harmonic_per_cm": {"r²SCAN+rVV10": 969, "rev-vdW-DF2": 941, "PBEsol": 954}, "range_per_cm": [950, 980], "harmonic_with_D_per_cm": 952, "bond_Å": {"r²SCAN+rVV10": 1.619, "rev-vdW-DF2": 1.633, "PBEsol": 1.626}, "force_constant_eV_per_Å2": 27.9}, {"assignment": "C–C stretch of CH₂ on C and O", "at": "C118", "share_percent": 29, "mixed_with": "rock of CH₂ on C and O (18%)", "modes": 1, "harmonic_per_cm": {"r²SCAN+rVV10": 912, "rev-vdW-DF2": 891}, "harmonic_with_D_per_cm": 759, "bond_Å": {"r²SCAN+rVV10": 1.512, "rev-vdW-DF2": 1.517, "PBEsol": 1.51}, "force_constant_eV_per_Å2": 18.7}, {"assignment": "rock of CH₂ on C and O", "at": "C117 C118", "share_percent": 41, "mixed_with": "O–C stretch of CH₂ on C and O (23%)", "modes": 1, "harmonic_per_cm": {"r²SCAN+rVV10": 875, "rev-vdW-DF2": 850, "PBEsol": 850}, "harmonic_with_D_per_cm": 734, "normal_intensity_km_per_mol": {"r²SCAN+rVV10": 1.3, "rev-vdW-DF2": 0.0, "PBEsol": 2.0}}, {"assignment": "bend of OH on Si", "at": "O97 O99 O106", "share_percent": 60, "mixed_with": "Si–O stretch of OH on Si (19%); motion of the slab's own bonds (15%)", "modes": 3, "harmonic_per_cm": {"r²SCAN+rVV10": 869, "rev-vdW-DF2": 851, "PBEsol": 867}, "range_per_cm": [847, 903], "by_field_per_cm": {"normal": 891, "in_plane": 859}}, {"assignment": "torsion of OH on Si", "at": "O105", "modes": 1, "harmonic_per_cm": {"r²SCAN+rVV10": 848, "rev-vdW-DF2": 836}, "harmonic_with_D_per_cm": 617}, {"assignment": "Si–O stretch of OH on Hf and Si", "at": "O104", "modes": 1, "harmonic_per_cm": {"r²SCAN+rVV10": 824, "rev-vdW-DF2": 795, "PBEsol": 804}, "bond_Å": {"r²SCAN+rVV10": 1.676, "rev-vdW-DF2": 1.689, "PBEsol": 1.685}, "force_constant_eV_per_Å2": 18.8}, {"assignment": "Hf–O stretch of O on C and Hf", "at": "O116", "share_percent": 57, "mixed_with": "skeletal bend at O on C and Hf (20%)", "modes": 1, "harmonic_per_cm": {"r²SCAN+rVV10": 536, "rev-vdW-DF2": 519, "PBEsol": 529}, "harmonic_with_D_per_cm": 512, "bond_Å": {"r²SCAN+rVV10": 1.985, "rev-vdW-DF2": 1.996, "PBEsol": 1.988}, "force_constant_eV_per_Å2": 15.0}, {"assignment": "bend of OH on C and Hf", "at": "O119", "share_percent": 64, "coupling_percent": 4, "modes": 1, "harmonic_per_cm": {"r²SCAN+rVV10": 442, "rev-vdW-DF2": 429, "PBEsol": 450}, "normal_intensity_km_per_mol": {"r²SCAN+rVV10": 0.3, "rev-vdW-DF2": 0.4, "PBEsol": 7.3}}, {"assignment": "Hf–Cl stretch of Cl on Hf", "at": "Cl113", "share_percent": 41, "mixed_with": "bend of OH on C and Hf (19%)", "coupling_percent": 7, "modes": 1, "harmonic_per_cm": {"r²SCAN+rVV10": 358, "rev-vdW-DF2": 348, "PBEsol": 353}, "bond_Å": {"r²SCAN+rVV10": 2.359, "rev-vdW-DF2": 2.364, "PBEsol": 2.352}, "force_constant_eV_per_Å2": 11.8}], "strongest_left_out_for_their_coupling": ["bend of OH on Hf and Si", "torsion of OH on Si", "Hf–Cl stretch of Cl on Hf", "Hf–O stretch of OH on Hf and Si", "skeletal bend at Si on four O", "symmetric Hf–Cl stretch of Cl on Hf"]}, "difference_spectrum": {"about": "r²SCAN+rVV10's harmonic spectrum of the moving groups alone, after the step less before, for a field along the normal, with Gaussian lines 20 cm⁻¹ wide at half height. These are its largest peaks above 1150 cm⁻¹ that come from the bands given, each as the km/mol of one line of the same height. A band that only shifts makes a loss beside a gain, though one of the two can be too low or too weak to be listed. Gases aren't included. Nor are any groups that were held, whose intensities can change by as much or more, as an adsorbate screens or turns them.", "peaks": [{"per_cm": 3809, "mostly": "O–H stretch of OH on Si"}, {"per_cm": 3779, "mostly": "O–H stretch of weakly hydrogen-bonded OH on Si"}, {"per_cm": 3759, "mostly": "O–H stretch of OH on C and Hf"}, {"per_cm": 3706, "mostly": "O–H stretch of weakly hydrogen-bonded OH on Si"}, {"per_cm": 3658, "mostly": "O–H stretch of hydrogen-bonded OH on Si"}, {"per_cm": 3634, "mostly": "O–H stretch of hydrogen-bonded OH on Si"}, {"per_cm": 3261, "mostly": "O–H stretch of hydrogen-bonded OH on Si"}, {"per_cm": 3052, "gain": 7.5, "mostly": "antisymmetric C–H stretch of CH₂ on C and O"}, {"per_cm": 3030, "mostly": "symmetric C–H stretch of CH₂ on C and O"}, {"per_cm": 1487, "gain": 6.8, "mostly": "scissor of CH₂ on C and O"}, {"per_cm": 1296, "gain": 3.8, "mostly": "twist of CH₂ on C and O"}, {"per_cm": 1195, "mostly": "bend of OH on C and Hf"}], "held_groups": "By PBEsol's forces in fields of ±0.1 V/Å, and with each bond as a local mode, the held bonds' stretches' summed normal intensity goes from 21 to 22 km/mol for 2 O–H."}, "notes": ["In PBEsol's structure after the step, bonds point up to 27° away from their directions in r²SCAN+rVV10's (most of all O97–H101), so the two methods' values are for different conformers."], "run_times": ["r²SCAN+rVV10 relaxation in VASP, after a rough warm-up in PBEsol, 2 runs (115 to 123 atoms): 1,047 to 2,077 s each on 32 vCPUs (AMD EPYC).", "r²SCAN+rVV10 force constants and dipole derivatives by finite differences in VASP, after a rough warm-up in PBEsol, 23 runs (115 to 123 atoms): 1,103 to 10,712 s each on 32 vCPUs (AMD EPYC, Intel Xeon).", "rev-vdW-DF2 relaxation in VASP, after a rough warm-up in PBEsol, 2 runs (115 to 123 atoms): 2,046 to 2,362 s each on 16 vCPUs (AMD EPYC, Intel Xeon).", "rev-vdW-DF2 force constants and dipole derivatives by finite differences in VASP, after a rough warm-up in PBEsol, 20 runs (115 to 123 atoms): 1,201 to 9,359 s each on 16 vCPUs (AMD EPYC, Intel Xeon).", "PBEsol relaxation in VASP, after a rough warm-up in PBEsol, 2 runs (115 to 123 atoms): 1,551 to 3,073 s each on 16 vCPUs (AMD EPYC).", "PBEsol force constants and dipole derivatives by finite differences in VASP, after a rough warm-up in PBEsol, 20 runs (115 to 123 atoms): 564 to 6,012 s each on 16 vCPUs (AMD EPYC, Intel Xeon).", "PBEsol Born charges by perturbation theory in VASP, after a rough warm-up in PBEsol, 2 runs (115 to 123 atoms): 5,392 to 13,859 s each on 16 vCPUs (AMD EPYC).", "PBEsol forces in two fields along the normal in VASP, after a rough warm-up in PBEsol, 2 runs (115 to 123 atoms): 295 to 465 s each on 16 vCPUs (AMD EPYC)."]}